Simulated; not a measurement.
{"property": "capture of carriers at a defect's level", "host": "α-Al₂O₃", "formula": "Al2O3", "space_group": "R-3c", "defect": "Si on a site of Al next to an interstitial O", "symbol": "Si_Al–O_i", "level": "(+1/0)", "method": "Every value is calculated by DFT, and not measured, in our plane-wave PAW DFT code. Each is under its method's name: the screened hybrid HSE06; DD-r²SCAN, which is r²SCAN with a share of 1/ε∞ = 0.322 of unscreened exact exchange; the middle-range hybrid HISS; or plain r²SCAN, whose gap is too narrow. The cell has 190 sites, on r²SCAN's lattice, with one mean-value k-point and smooth cutoffs centred on 510 eV (HSE06 and HISS) and 540 eV (DD-r²SCAN and r²SCAN). Each charge's start came from a search of many sites, shapes and spins in r²SCAN and HSE06, on an earlier build. HSE06 relaxed those starts. To find two states that a downhill path joins, one charge's structure is then given the other charge and relaxed. Each method relaxed both states at those spins, and followed each along the line through the minima, with closed shells kept unpolarised. Lower electronic states were searched for at both minima's structures, and not at the other points. The points take a looser SCF tolerance than the default, which moved a test's energy by under 0.2 meV. Where the carrier leaves its orbital on the defect, the difference of the two curves is extended as a straight line. Levels have Kumagai and Oba's correction (Phys. Rev. B 89, 195205), and count from that method's own band edges. The ions beyond the cell are added, as a second vibration that a point charge displaces, to the relaxation energies, Huang–Rhys factors, light, barriers and cross-sections. Cross-sections follow Alkauskas, Yan and Van de Walle (Phys. Rev. B 90, 075202), on each method's anharmonic curves. All take HSE06's electron–phonon coupling with the bands within 26 meV of the edge, uncorrected for the cell's charge, and a point charge's Sommerfeld factor at HSE06's harmonic mean mass. That analysis is by our own code. There is no spin–orbit coupling, dispersion term, vibrational entropy or narrowing of the gap by vibrations.", "lab_check": {"result": "This kind missed most of the marks that were set before it was compared with measurements. Only its levels passed. The figures are HSE06's, mostly for Si, Ge and GaN, and no gate oxide or silicon nitride was checked.", "levels": "Passed in HSE06 and DD-r²SCAN, and missed in the other two. 55 of 57 were found, and missed by 0.13 eV on average (10% of the gap), and by up to 0.67. DD-r²SCAN's missed by 0.13, HISS's by 0.18 and r²SCAN's by 0.28. Differences within a host missed by 0.14 eV, which is 90% of their mean size, though those over 0.2 eV had the right sign in 93% of pairs. The only three in oxides (Ga₂O₃ and ZnO) were all about 0.4 eV too shallow (34 to 71% of their depth). HSE06's gaps of GaN and AlN are 8% too narrow, and the other hybrids' 5 to 16% too wide. Oxides' gaps may be further off.", "relaxation_energies": "Missed. 20 were too large by 0.17 eV on average (53% of the measured mean), as an offset and not a factor, and the other hybrids' were larger still. In GaN about 0.07 eV of that comes from how the measured ones are defined. Changes within a host were good to 28%, and those over 0.1 eV had the right sign in 96% of pairs. Ten phonon energies were 37% too low, largely as they leave out the ions beyond the cell.", "light": "Missed. All 16 energies were too low, by 0.45 eV on average (17%; DD-r²SCAN's missed by 12% and HISS's by 11%) and by up to 1.3 in ZnO, though changes over 0.2 eV within a host all had the right sign. Ten widths in GaN were within 11% on average, but their order was unreliable.", "cross_sections": "Missed badly. 30 of 44 got a value. The 16 that release under three times their relaxation energy were off by a median factor of 10, and by up to 10⁵. The other 14 were off by a median factor of about 6,000, and by up to 10¹⁰ or more, nearly all too low, as were all 7 at attractive centres.", "barriers": "Missed. The cross-sections' own had a value for only 11, which missed by 0.02 eV on average, or as much as their size. Of the 16 classical barriers on the curves, 8 were under 0.1 eV, and the rest were 0.12 to 2.3 eV. So a high barrier or a small cross-section here doesn't show that the real capture is slow."}, "known_error": "A random sample, of 69 levels of 25 defects, was repeated in HSE06 in a cell about twice as large, at one k-point. In gaps over 2 eV the levels moved by 0.3% of the gap on average, the relaxation energies by 1.5% of their mean and the barriers by 5% of theirs. In narrower gaps those were 1.3%, 7% and 27%, the last mostly in a few cases. Cross-sections typically moved under twofold, but at worst by over 10⁵ (in Ge). By the later, fuller set of those repeats, about one in nine distances between the minima, and one in seven Huang–Rhys factors, moved by 10% or more. Searching 26 crossings in all coordinates changed their barriers by about 20% of their mean, and lowered 5 by over 0.1 eV. In a small cell, VASP's HSE06 repeated 172 sums of the two relaxation energies to 0.3% of their mean in the wider gaps, and to 0.5% in the narrower. In one more it ended in another electronic state, and was 55% higher. A barrier that rests on an extended curve is rough. Searching 61 defects again, with three times the random moves, found a lower state at 7 of their 183 stable charges (4%).", "definitions": "Q is the mass-weighted distance along the straight line from the higher charge's minimum (x = 0) to the lower's (x = 1). A charge's relaxation energy is its energy at the other's structure above its own minimum. Its phonon energy is from the cell's curvature along Q about that minimum, and its Huang–Rhys factor counts the phonons in its relaxation. A barrier on the curves is the least classical energy at which the two states meet, with the carrier at its band's edge. Tunnelling or a crossing off the line can make a real activation energy far lower, and a repulsive centre's field adds to it. Marcus's is (released − λ)²/4λ, for the mean relaxation energy λ, where the two are within twofold. A capture is inverted if it releases more than the final charge's relaxation energy. Light's energies are vertical ones, between the level and that band's edge. They're given where they lie in the gap and both charges keep the carrier on the defect, and don't show that it glows. A width is at half height, for a Gaussian. It takes one vibration along the line for all those in the cell, and so is narrower than they would give wherever soft and stiff ones both take part. A cross-section is for direct capture by many phonons alone, into one final structure, and is the coefficient over √(3kT/m), with the density-of-states mass. It leaves out capture through excited or hydrogen-like states, other vibrations, Auger capture and light, so a real one can be far larger. The carrier is taken to be in its band, though many oxides trap holes by themselves. A host's atom between the sites, with an empty site beside it, has sometimes just swung aside by about 1 Å, with its bonds whole. A small v is a vacancy.", "notes_with_values_in_HSE06_unless_they_name_another_method": ["Some of these results are doubtful; see the notes after them."], "band_gap_eV": {"HSE06": 8.11, "DD-r²SCAN": 10.15, "HISS": 9.45, "r²SCAN": 7.15}, "level_above_valence_band_eV": {"HSE06": 4.21, "DD-r²SCAN": 5.23, "HISS": 4.94, "r²SCAN": 3.22}, "distance_between_the_minima_u½Å": {"HSE06": 2.86, "DD-r²SCAN": 2.98, "HISS": 2.95, "r²SCAN": 2.96}, "longest_move_of_an_atom_Å": {"HSE06": 0.43, "DD-r²SCAN": 0.45, "HISS": 0.45, "r²SCAN": 0.44}, "part_of_each_relaxation_energy_from_ions_beyond_the_cell_eV": 0.39, "states": [{"charge": 1, "net_spin_μB": 0, "structure_in_HSE06": "One Si lies on a 6-fold site of Al, with 6 O at 1.75 to 1.89 Å. One O lies 0.79 Å from a 4-fold site of O, with 1 O at 1.43 Å and 2 Al at 1.86 to 1.91 Å. Those two atoms are 3.98 Å apart.", "relaxation_energy_eV": {"HSE06": 3.28, "DD-r²SCAN": 3.62, "HISS": 3.71, "r²SCAN": 2.85}, "phonon_energy_meV": {"HSE06": 68, "DD-r²SCAN": 68, "HISS": 70, "r²SCAN": 63}, "Huang_Rhys_factor": {"HSE06": 46.0, "DD-r²SCAN": 51.0, "HISS": 51.0, "r²SCAN": 43.0}}, {"charge": 0, "net_spin_μB": 1, "structure_in_HSE06": "One O lies between the sites, with 4 Al at 1.85 to 2.31 Å and 4 O at 1.89 to 2.39 Å. One Si lies on a 6-fold site of Al, with 6 O at 1.69 to 1.95 Å. Those two atoms are 3.71 Å apart. Of the host's other atoms, these have drawn apart: Al–O from 1.97 to 2.59 Å.", "relaxation_is_a_rough_one_from_an_extended_curve_in": "HSE06, DD-r²SCAN, HISS and r²SCAN", "relaxation_energy_eV": {"HSE06": 4.58, "DD-r²SCAN": 4.87, "HISS": 5.04, "r²SCAN": 4.18}, "phonon_energy_meV": {"HSE06": 58, "DD-r²SCAN": 58, "HISS": 59, "r²SCAN": 54}, "Huang_Rhys_factor": {"HSE06": 75.0, "DD-r²SCAN": 81.0, "HISS": 82.0, "r²SCAN": 73.0}}], "electron_capture": {"reaction": "Si_Al–O_i(+1) + e⁻ → Si_Al–O_i(0)", "centre": "attractive", "energy_released_eV": {"HSE06": 3.9, "DD-r²SCAN": 4.92, "HISS": 4.5, "r²SCAN": 3.93}, "barrier_rests_on_an_extended_curve_in": "HSE06, DD-r²SCAN, HISS and r²SCAN", "barrier_on_the_curves_eV": {"HSE06": 0.02, "DD-r²SCAN": 0.0, "HISS": 0.01, "r²SCAN": 0.0}, "Marcus's_barrier_eV": {"HSE06": 0.0, "DD-r²SCAN": 0.03, "HISS": 0.0, "r²SCAN": 0.01}, "absorbed_light_that_frees_the_carrier_eV": {"HSE06": 7.18, "DD-r²SCAN": 8.54, "HISS": 8.21, "r²SCAN": 6.78}, "doubts_on_the_cross_section": "An attractive centre often captures much faster through its hydrogen-like states.", "direct_multiphonon_cross_section_at_300_K_cm²": {"HSE06": 6.9e-15, "DD-r²SCAN": 1.5e-14, "HISS": 9.5e-15, "r²SCAN": 1.4e-14}, "its_range_among_the_hybrids_in_decades": 0.3, "in_HSE06": {"coupling_eV_per_u½Å": 0.018, "coupling_taken_at": "Si_Al–O_i(0)", "Sommerfeld_factor_at_300_K": 10.0, "coefficient_at_300_K_cm³_per_s": 1.3e-07, "cross_section_cm²": {"150 K": 1.4e-14, "450 K": 4.6e-15}, "its_activation_energy_near_300_K_eV": -0.03}}, "hole_capture": {"reaction": "Si_Al–O_i(0) + h⁺ → Si_Al–O_i(+1)", "centre": "neutral", "energy_released_eV": {"HSE06": 4.21, "DD-r²SCAN": 5.23, "HISS": 4.94, "r²SCAN": 3.22}, "barrier_on_the_curves_eV": {"r²SCAN": 0.03}, "Marcus's_barrier_eV": {"HSE06": 0.01, "DD-r²SCAN": 0.06, "HISS": 0.02, "r²SCAN": 0.01}, "emitted_light_eV": {"HSE06": 0.93, "DD-r²SCAN": 1.61, "HISS": 1.23, "r²SCAN": 0.37}, "its_width_at_0_K_eV": {"DD-r²SCAN": 0.9, "HISS": 0.91}, "doubts_on_the_cross_section": "In HSE06 and r²SCAN the curves cross close to the minimum at which the coupling was taken, where a coupling that is linear in the move vanishes, so the cross-section may be off tenfold or more, mostly by being too small.", "direct_multiphonon_cross_section_at_300_K_cm²": {"HSE06": 9.3e-19, "DD-r²SCAN": 2.2e-20, "HISS": 3.2e-19, "r²SCAN": 3.8e-18}, "its_range_among_the_hybrids_in_decades": 1.6, "in_HSE06": {"coupling_eV_per_u½Å": 0.0069, "coupling_taken_at": "Si_Al–O_i(0)", "Sommerfeld_factor_at_300_K": 1.0, "coefficient_at_300_K_cm³_per_s": 7.4e-12, "cross_section_cm²": {"150 K": 8.9e-19, "450 K": 1.2e-18}, "its_activation_energy_near_300_K_eV": 0.01}}, "agreement_between_methods": {"the_level_lies": {"in the gap's upper half": "HSE06, DD-r²SCAN and HISS", "in the gap's lower half": "r²SCAN"}, "the_lower_barrier_on_the_curves_is": {"the electron's": "HSE06, DD-r²SCAN and HISS", "neither, within 0.05 eV or both too high": "r²SCAN"}, "the_electron's_capture_is": {"not inverted": "HSE06, HISS and r²SCAN", "inverted": "DD-r²SCAN"}, "the_hole's_capture_is": {"inverted": "HSE06, DD-r²SCAN, HISS and r²SCAN"}, "range_of_λ_among_the_hybrids_as_percent_of_its_mean": 11}, "atoms_in_HSE06": {"orbital_that_takes_the_carrier": "By Löwdin's projections at x = 0.5 and one k-point, which can make like atoms differ, it has 45% on O1 (mostly p) and 44% on O2 (mostly p), and 1% on the half of the atoms that is furthest from the defect.", "bonds_and_near_distances_that_change_most_Å_from_+1_to_0": ["O1–Al4 2.757 → 2.152", "O1–O2 1.430 → 1.887", "Al1–O2 2.210 → 1.942", "Al4–O4 2.035 → 2.232", "O9–Al1 1.887 → 2.065", "Al4–O10 1.937 → 2.073"], "columns": "atom | place at x = 0, in Å from the defect's middle | move to x = 1, in Å | moments at x = 0 and 1, in μB | Bader charges likewise", "nearest_atoms": ["O1 | -0.77 1.08 1.48 | -0.08 -0.17 -0.38 | 0.00 0.45 | -0.90 -1.30", "Si1 | 0.77 -1.08 -1.48 | 0.02 -0.03 -0.07 | 0.00 0.01 | 3.31 3.31", "O2 | -0.81 2.18 2.39 | -0.07 -0.04 0.14 | 0.00 0.42 | -0.91 -1.34", "O3 | 1.47 -2.46 -2.31 | 0.02 -0.02 -0.03 | 0.00 0.00 | -1.71 -1.71", "O4 | -0.78 -1.00 -2.32 | 0.02 -0.03 -0.05 | 0.00 0.00 | -1.71 -1.70", "O5 | 1.63 0.22 -2.32 | 0.04 -0.02 -0.06 | 0.00 0.00 | -1.71 -1.71", "O6 | 0.11 0.10 -0.32 | 0.12 -0.06 -0.12 | 0.00 0.04 | -1.70 -1.70", "Al1 | -1.65 0.19 2.85 | 0.09 0.14 -0.12 | 0.00 0.01 | 2.60 2.60", "O7 | 0.07 -2.31 -0.23 | 0.01 -0.03 -0.01 | 0.00 0.00 | -1.71 -1.71", "O8 | 2.20 -1.09 -0.23 | 0.05 -0.04 -0.02 | 0.00 0.00 | -1.71 -1.70", "Al2 | 0.82 1.64 0.59 | -0.04 -0.01 0.01 | 0.00 0.00 | 2.59 2.59", "Al3 | -1.67 3.19 1.11 | 0.04 -0.10 0.06 | 0.00 0.00 | 2.59 2.59", "Al4 | -1.63 0.33 -1.03 | 0.05 0.07 0.17 | 0.00 0.01 | 2.59 2.59", "O9 | -2.34 -0.99 4.15 | 0.00 0.03 -0.01 | 0.00 0.00 | -1.73 -1.72", "O10 | -3.04 0.28 -2.36 | 0.01 0.01 0.02 | 0.00 0.00 | -1.73 -1.72"]}, "curves_in_HSE06": {"columns": "x | Q in u½Å | the cell's energy in eV above its own minimum, of Si_Al–O_i(+1) | of Si_Al–O_i(0). Brackets mark a point that the curve leaves out, as one charge's electrons are changing their state there or before it, and a dash one that wasn't obtained.", "points": ["-0.66 | -1.89 | 2.628 | (6.615)", "-0.50 | -1.44 | 1.427 | (5.421)", "-0.35 | -0.99 | 0.625 | (4.623)", "-0.19 | -0.55 | 0.179 | (4.179)", "0.00 | 0.00 | 0.000 | (3.927)", "0.25 | 0.71 | 0.251 | 2.284", "0.50 | 1.43 | 0.901 | 0.945", "0.75 | 2.14 | 1.819 | 0.220", "1.00 | 2.86 | 2.885 | 0.000", "1.20 | 3.42 | 3.744 | 0.122", "1.44 | 4.11 | 4.762 | 0.589", "1.68 | 4.80 | (5.840) | 1.423", "1.91 | 5.45 | – | 2.700"]}, "repeats": {"HSE06_in_80_sites_at_one_k_point": {"note": "A relaxation energy is a rough one, from an extended curve.", "level_above_valence_band_eV": 4.16, "distance_u½Å": 2.6, "relaxation_energies_eV": [3.17, 4.61], "barriers_eV": {"electron": 0.02, "hole": 0.15}}}, "host_crystal": {"primitive_cell_Å": ["-4.7596 0.0000 0.0000", "2.3798 -4.1219 0.0000", "-2.3798 1.3740 4.3321"], "supercell_matrix": [[-2, -3, -1], [0, 2, -1], [3, 0, -1]], "nearest_image_Å": 12.7, "means_over_directions_in_r²SCAN": {"optical_permittivity": 3.1, "static_permittivity": 10.1, "mean_longitudinal_optical_phonon_meV": 108}, "masses_of_one_band_and_valley_in_HSE06": {"electron": {"density_of_states": 0.38, "harmonic_mean": 0.38}, "hole": {"density_of_states": 2.1, "harmonic_mean": 0.9}}}, "notes_on_the_results": {"notes_with_values_in_HSE06_unless_they_name_another_method": ["This Si_Al–O_i(+1) lies 0.15 eV above the lowest that was found at that charge, and so is metastable. The level between the two charges' lowest states is at 4.36 eV from the valence band's edge.", "At the other charge's structure Si_Al–O_i(+1) has a lower electronic state than the one whose values are given: by 0.21 eV in DD-r²SCAN (net spin 0 μB) and 0.13 eV in HISS (net spin 0 μB).", "In Si_Al–O_i(+1) the parts have moved apart.", "Si_Al–O_i(0) is never the lowest charge (a negative U), by at least 0.44 eV: +1 and -1 are equal at 3.93 eV from the valence band's edge."]}, "run_times": ["HSE06 relaxation and search for lower electronic states in our DFT code, 4 runs (191 atoms): 19 to 26 s each on one H100.", "HSE06 in our DFT code: both charges' relaxations, the points of both curves, and the searches for lower electronic states, 2 runs (81 to 191 atoms): 74 to 190 s each on one H100.", "HSE06 relaxation of the perfect supercell, and band edges in the primitive cell, in our DFT code, 2 runs (80 to 190 atoms): 9 to 22 s each on one H200.", "HSE06 electron–phonon couplings with the band edges in our DFT code (191 atoms): 84 s on one H100.", "DD-r²SCAN in our DFT code: both charges' relaxations, the points of both curves, and the searches for lower electronic states (191 atoms): 243 s on one H100.", "DD-r²SCAN relaxation of the perfect supercell, and band edges in the primitive cell, in our DFT code (190 atoms): 14 s on one H200.", "HISS in our DFT code: both charges' relaxations, the points of both curves, and the searches for lower electronic states (191 atoms): 214 s on one H100.", "HISS relaxation of the perfect supercell, and band edges in the primitive cell, in our DFT code (190 atoms): 28 s on one H200.", "r²SCAN in our DFT code: both charges' relaxations, the points of both curves, and the searches for lower electronic states (191 atoms): 781 s on 32 vCPUs (Intel Xeon 6975P-C).", "r²SCAN relaxation of the perfect supercell, and band edges in the primitive cell, in our DFT code (190 atoms): 12 s on 32 vCPUs (AMD EPYC)."]}